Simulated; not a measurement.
{"reaction": "CoCp(C2H4)2 → Co(C2H4)2 + Cp", "what": "Loss of Cp from (cyclopentadienyl)bis(ethylene)cobalt as a radical, in the gas", "ligands": {"Cp": "cyclopentadienyl", "C2H4": "ethylene"}, "about": "Each species is calculated as one uncharged molecule in vacuum, in its lowest form found, whatever its form in a real solid, liquid or vapour. Molecules are chosen to fill series, and some have never been made.", "series": ["Loss of Cp from MCp(C2H4)2 as a radical, in the gas", "Loss of X from Co(C2H4)2X as a radical, in the gas"], "method": {"program": "The DFT code, in Gaussian basis sets, with all electrons and scalar relativity (X2C).", "structures": "Shapes, conformers and spins were searched with the learned potential OrbMol-v2. The lowest few of each spin were then relaxed in PBE0-D3(BJ), which also gave the harmonic vibrations. That used x2c-TZVPPall on C and H, and the energies' basis on other atoms.", "energies": "Single points on those structures, each with a search for lower electronic states, in x2c-TZVPPall (quadruple zeta from K on) with added diffuse functions, and with no counterpoise correction. Open shells are unrestricted, and so is a singlet where that lowers it. Each species has the spin that is lowest in ωB97M-V, which is the main method. ωB97M(2) is a double hybrid. Its second-order term can fail badly for a partly filled d shell, above all in the first row.", "CCSD(T)": "On restricted Hartree–Fock orbitals, in x2c-TZVPPall, plus MP2's change on going to x2c-QZVPPall with added diffuse functions. Hf to Hg instead have cc-pwCVTZ-PP and cc-pwCVQZ-PP, with core potentials. The valence is correlated, with any shells just under it, and the rest is frozen. It isn't extrapolated to a complete basis.", "thermal_terms": "An ideal gas at 1 bar, of rigid rotors with PBE0-D3(BJ)'s unscaled harmonic vibrations. The entropy of modes under about 100 cm⁻¹ is damped by Grimme's formula. Only one conformer counts, so entropies and free energies of floppy molecules are rough. All the methods share these terms, and the spin–orbit shift.", "charges_and_bond_orders": "Intrinsic charges and spin populations come from the DFT code's own form of intrinsic atomic orbitals, and bond orders are Wiberg–Mayer indices in similar orbitals.", "spin_orbit_coupling": "Only degenerate radicals' first-order lowering is counted, from their PBE0 orbitals, or for a free atom from the DFT code's built-in PBE atom."}, "check_against_measurements": "This reaction counts as unchecked, as the check had too few cases like it. On 30 measured transition metals' bond enthalpies (nearly all to F, Cl or methyl, and none of them to Zr or Hf), ωB97M-V is off by a mean of 18 kJ/mol (4.8%), and passes the marks that were set beforehand.", "check_of_the_search": "Of 139 random reactions that were searched again, with 2.5 times the effort and other random starts, 0 of 263 species and 2 of 32 saddles came out over 4 kJ/mol lower. The largest fall in a barrier was 41 kJ/mol (13%). The reaction enthalpies moved by a mean of 0.1 kJ/mol (0.04%). That leaves out 1 whose repeat hadn't ended.", "doubts": ["Some of these results are doubtful; see the notes after them."], "products_less_reactants": {"enthalpy_at_298_K_kJ_per_mol": {"ωB97M-V": 272.9, "PBE0-D3(BJ)": 265.1, "r²SCAN-D4": 293.8, "ωB97M(2)": 410.3, "CCSD(T)": 345.7}, "agreement": "The 5 values agree on its sign. They span 145 kJ/mol, or 53% of ωB97M-V's.", "its_parts_kJ_per_mol": {"ωB97M-V electronic energy": 295.3, "spin–orbit shift": 0.0, "PBE0-D3(BJ) zero-point energy": -29.7, "heating to 298 K": 7.3}, "PBE0-D3(BJ)_entropy_at_298_K_J_per_mol_K": 210, "ωB97M-V_Gibbs_energy_at_1_bar_kJ_per_mol": {"298 K": 210, "500 K": 168, "700 K": 126}, "D3(BJ)_dispersion's_part_of_PBE0's_value_kJ_per_mol": 23.9}, "the_broken_bond_in_PBE0-D3(BJ)": {"ligand": "Cp", "binds": "by 5 of its 5 possible donor atoms", "distances_Å": {"Co–C": [2.058, 2.065, 2.081, 2.092, 2.092]}, "sum_of_those_bonds'_orders": 1.16, "ligand's_intrinsic_charge_e": -0.39, "ligand's_Bader_charge_e": -0.27, "electronic_energy_to_part_the_unrelaxed_fragments_kJ_per_mol": 412, "their_relaxation_afterwards_kJ_per_mol": {"the rest": -110, "the ligand": -13}}, "ceilings_on_the_rate": {"method": "A rough ceiling, as no path was searched: the equilibrium constant, times the rate at which the two products would rejoin if every collision of hard spheres 5 Å across did so, and at most kT/h. A barrier to rejoining, a change of spin or the need to line up makes the real rate lower, perhaps by powers of ten. It's the forward rate alone, in the high-pressure limit, so a small molecule at a reactor's pressure can be far slower, and a surface far faster. The rates aren't checked against measurements, and an error of 10 kJ/mol changes one 8-fold at 300 °C. The methods share their entropies, whose error can be tenfold too, and isn't in the spread.", "200 °C": {"log10_of_the_rate_per_s": {"ωB97M-V": -9.4, "PBE0-D3(BJ)": -8.5, "r²SCAN-D4": -11.7, "ωB97M(2)": -24.5, "CCSD(T)": -17.4}, "spread_across_methods_in_powers_of_ten": 16.0, "in_ωB97M-V": {"set_by": "the products' parting", "ΔH_kJ_per_mol": 274, "log10_of_the_prefactor_of_exp(−ΔH/RT)_per_s": 20.9}}, "300 °C": {"log10_of_the_rate_per_s": {"ωB97M-V": -4.2, "PBE0-D3(BJ)": -3.5, "r²SCAN-D4": -6.1, "ωB97M(2)": -16.7, "CCSD(T)": -10.8}, "spread_across_methods_in_powers_of_ten": 13.2, "in_ωB97M-V": {"set_by": "the products' parting", "ΔH_kJ_per_mol": 274, "log10_of_the_prefactor_of_exp(−ΔH/RT)_per_s": 20.8}}, "400 °C": {"log10_of_the_rate_per_s": {"ωB97M-V": -0.5, "PBE0-D3(BJ)": 0.1, "r²SCAN-D4": -2.1, "ωB97M(2)": -11.2, "CCSD(T)": -6.2}, "spread_across_methods_in_powers_of_ten": 11.3, "in_ωB97M-V": {"set_by": "the products' parting", "ΔH_kJ_per_mol": 273, "log10_of_the_prefactor_of_exp(−ΔH/RT)_per_s": 20.7}}}, "species": [{"species": "CoCp(C2H4)2", "name": "(cyclopentadienyl)bis(ethylene)cobalt", "formula": "C9H13Co", "spin": "singlet", "spins_tried": ["singlet", "triplet"], "starts_relaxed": {"by the learned potential": 74, "by DFT, until clearly higher": 3}, "in_PBE0-D3(BJ)": {"bonds_to_the_centre": [{"ligand": "Cp", "count": 1, "binds": "by 5 of its 5 possible donor atoms", "distances_Å": {"Co–C": [2.058, 2.065, 2.081, 2.092, 2.092]}, "sum_of_those_bonds'_orders": 1.16, "ligand's_intrinsic_charge_e": -0.39}, {"ligand": "C2H4", "count": 2, "binds": "by 2 of its 2 possible donor atoms", "distances_Å": {"Co–C": [2.006, 2.006]}, "sum_of_those_bonds'_orders": 1.01, "ligand's_intrinsic_charge_e": -0.24}], "angles_degrees": {"C2H4–Co–C2H4": [98], "C2H4–Co–Cp": [131]}, "centre's_charge_e": {"intrinsic": 0.87, "Bader": 0.67}, "dipole_moment_D": 0.65, "highest_filled_level_eV": -5.78, "orbital_gap_eV": 5.23, "zero_point_energy_kJ_per_mol": 510.9, "entropy_at_298_K_J_per_mol_K": 411, "strongest_harmonic_infrared_bands_[cm⁻¹,km/mol]": [[433, 42], [835, 44], [1239, 40], [1258, 39], [3143, 48]], "atoms_Å": "Co 0.000 0.000 0.000; C 0.504 -1.819 0.877; C -0.236 -2.028 -0.310; C 0.487 -1.473 -1.403; C 1.665 -0.898 -0.894; C 1.666 -1.093 0.515; H 0.223 -2.123 1.871; H -1.196 -2.515 -0.378; H 0.171 -1.469 -2.434; H 2.417 -0.374 -1.463; H 2.423 -0.734 1.195; C -1.542 0.726 -1.057; C -1.970 0.312 0.208; H -1.447 1.779 -1.287; H -1.723 0.099 -1.923; H -2.486 -0.633 0.328; H -2.210 1.042 0.969; C 0.355 1.407 1.382; C 0.805 1.830 0.128; H 1.056 1.028 2.116; H -0.544 1.831 1.811; H 1.860 1.779 -0.116; H 0.261 2.585 -0.424"}}, {"species": "Co(C2H4)2", "name": "bis(ethylene)cobalt", "formula": "C4H8Co", "spin": "doublet", "⟨S²⟩_in_ωB97M-V": 0.913, "starts_relaxed": {"by the learned potential": 32, "by DFT, until clearly higher": 2}, "in_PBE0-D3(BJ)": {"bonds_to_the_centre": [{"ligand": "C2H4", "count": 2, "binds": "by 2 of its 2 possible donor atoms", "distances_Å": {"Co–C": [1.981, 1.981]}, "sum_of_those_bonds'_orders": 1.05, "ligand's_intrinsic_charge_e": -0.31}], "angles_degrees": {"C2H4–Co–C2H4": [180]}, "centre's_charge_e": {"intrinsic": 0.62, "Bader": 0.54}, "centre's_intrinsic_spin_population": 1.5, "dipole_moment_D": 0.0, "highest_filled_level_eV": -5.22, "orbital_gap_eV": 4.4, "zero_point_energy_kJ_per_mol": 275.8, "entropy_at_298_K_J_per_mol_K": 336, "strongest_harmonic_infrared_bands_[cm⁻¹,km/mol]": [[487, 45], [868, 24], [909, 24], [1246, 146], [1533, 46]], "atoms_Å": "Co 0.000 0.000 0.000; C -0.834 -0.948 -1.527; C 0.505 -0.667 -1.796; H -1.628 -0.334 -1.941; H -1.144 -1.939 -1.208; H 1.269 -1.433 -1.693; H 0.785 0.172 -2.426; C 0.350 0.195 1.941; C -0.019 1.419 1.383; H -0.366 -0.404 2.497; H 1.392 -0.036 2.143; H 0.728 2.169 1.138; H -1.030 1.801 1.493"}}, {"species": "Cp", "name": "cyclopentadienyl radical", "formula": "C5H5", "smiles": "[CH]1C=CC=C1", "spin": "doublet", "⟨S²⟩_in_ωB97M-V": 0.767}], "notes_on_the_results": {"doubts": ["ωB97M-V's reaction energy is 73 kJ/mol below CCSD(T)'s 368 (both electronic), so the main value is unsure.", "The reaction energy by ωB97M(2) lies 117 kJ/mol outside the range of ωB97M-V, PBE0-D3(BJ) and r²SCAN-D4. Either side may be wrong, as where one determinant describes a species badly.", "In ωB97M-V, Co(C2H4)2 is a mixture of spins (⟨S²⟩ is 0.91, against 0.75 for a pure doublet), and its energy isn't corrected for that.", "CCSD(T) is unsure for CoCp(C2H4)2, whose T1 diagnostic is 0.042.", "The DFT code warned of Co(C2H4)2 in CCSD(T) (failed full ci check), so that method's value is less sure."]}, "run_times": ["search over shapes, conformers and spins, with the learned potential OrbMol-v2, 3 runs (10 to 23 atoms): 20 to 280 s each on 4 vCPUs (AMD EPYC).", "PBE0-D3(BJ) relaxations and vibrations, in the DFT code (23 atoms): 572 s on 8 vCPUs (AMD EPYC).", "single points in four functionals, with PBE0's charges and bond orders, in the DFT code (23 atoms): 666 s on 8 vCPUs (AMD EPYC).", "PBE0-D3(BJ) relaxations and vibrations, in the DFT code, 2 runs (10 to 13 atoms): 28 to 439 s each on 4 vCPUs (AMD EPYC).", "single points in four functionals, with PBE0's charges and bond orders, in the DFT code, 2 runs (10 to 13 atoms): 54 to 281 s each on 4 vCPUs (AMD EPYC).", "CCSD(T) in a triple-zeta basis, and MP2 in a quadruple-zeta one, in the DFT code (23 atoms): 32 s on one H200.", "CCSD(T) in a triple-zeta basis, and MP2 in a quadruple-zeta one, in the DFT code (13 atoms): 1,329 s on 16 vCPUs (AMD EPYC).", "CCSD(T) in a triple-zeta basis, and MP2 in a quadruple-zeta one, in the DFT code (10 atoms): 66 s on 8 vCPUs (AMD EPYC).", "PBE0-D3(BJ) single points of the two unrelaxed fragments, in the DFT code (13 atoms): 18 s on 8 vCPUs (AMD EPYC)."]}